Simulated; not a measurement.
{"formula": "Hf2PtN", "space_group": "Cmcm", "property": "plasma frequency and Fermi velocity", "method": {"name": "r²SCAN", "program": "The DFT code and BoltzTraP2 26.3.1", "known_error": "In our tests on 28 metals, its plasma frequencies missed the measured ones by 13% in the median and were mostly too high, most of all in the magnets Fe and FeSn, at 1.7 and 2.6 times the measured."}, "notes": ["BoltzTraP2 interpolated the bands from 744 irreducible k-points. The sums over the Fermi surface are at 300 K, without spin–orbit coupling. The plasma frequency is Drude's, unscreened. All electrons are taken to have one mean free path λ, which isn't calculated. Correlations that make electrons heavier are left out."], "values": {"plasma_frequency_eV": 4.15, "rms_fermi_velocity_1e5_m_per_s": 4.04, "resistivity_times_mean_free_path_1e-16_ohm_m2": 12.5, "lowest_plasma_frequency_eV": 3.0, "highest_plasma_frequency_eV": 5.04, "resistivity_times_mean_free_path_along_best_axis_1e-16_ohm_m2": 9.66, "resistivity_times_mean_free_path_along_worst_axis_1e-16_ohm_m2": 20.9}, "structure": {"cell": {"a": 3.171, "b": 16.767, "c": 4.504}, "sites": [["Hf", "4c", 0, 0.1003, 0.25], ["Hf", "4c", 0, 0.2912, 0.25], ["Pt", "4c", 0, 0.4533, 0.25], ["N", "4c", 0, 0.6984, 0.25]], "relaxed_in": "r²SCAN", "starting_structure": "a calculated one from the Alexandria database"}, "ground_state": {"method": "r²SCAN", "program": "dft", "energy_above_hull_meV_per_atom": 118, "magnetic_order": "none"}, "notes_on_the_results": {"notes": ["The plasma frequency is 5.04 eV along a, 4.17 along c and 3.00 along b, with a root mean square of 4.15. On their own k-mesh, these sums have 0.60 states per eV and atom at the Fermi level.", "The resistivity times λ is 9.66 × 10⁻¹⁶ Ω m² along a, 11.4 along c and 20.9 along b, with a harmonic mean of 12.5."]}, "run_times": {"this_property": ["r²SCAN single point with band energies (8 atoms, 384 k-points, bands at 125 k-points): 46 s on 4 vCPUs (Intel Xeon).", "r²SCAN single point with band energies, 4 runs (8 atoms, 384 k-points): from 10 s (bands at 307 k-points) to 19 s (bands at 744 k-points) on 16 vCPUs (Intel Xeon), summing to 56 s.", "BoltzTraP2, band interpolation and Boltzmann transport, 3 runs (8 atoms, 6 bands): from 5 s (125 irreducible k-points) to 6 s (744 irreducible k-points) on 4 vCPUs (AMD EPYC), summing to 16 s.", "Together these used 19 vCPU-minutes."]}}